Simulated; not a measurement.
{"formula": "NaOsBr5", "space_group": "C2/c", "property": "effective masses", "method": {"name": "r²SCAN+rVV10 without spin–orbit coupling or phonons, as the bare bands' conductivity masses, averaged over each edge's carriers at 300 K", "program": "The DFT code and BoltzTraP2 26.3.1"}, "notes": ["A carrier's mass is the harmonic mean over directions.", "The distance to the next band is the least at one k-point, among the states within 0.1 eV of the edge.", "Spin–orbit coupling on its heavy atoms can change the masses markedly.", "Spin–orbit coupling splits a degenerate valence top, and can make the holes' density-of-states mass lighter.", "The moments are held in their order, which a real crystal may have lost at 300 K. Another order, even of nearly the same energy, can halve or double a heavy mass.", "The remaining notes are on the crystal's structure and ground state.", "Without a U, the gap in r²SCAN+rVV10 of a compound with moments on an open d shell can be several times too narrow.", "The magnetic orders were compared without spin–orbit coupling, which is strong on Os, and can change which is lowest.", "r²SCAN+rVV10 can choose the wrong magnetic order, or give one to a crystal that really has none."], "caution": "Some of these results are doubtful; see the notes after them.", "values": {"electron_mass_mₑ": 7.9, "electron_masses_by_direction_mₑ": {"at 3° from c": 3.4, "at 3° from the normal to the bc plane": 17, "along b": 36}, "electron_density_of_states_mass_mₑ": 9.7, "effective_density_of_conduction_states_at_300_K_per_cm3": 7.6e+20, "distance_to_the_next_conduction_band_of_its_spin_eV": 0.0, "hole_mass_mₑ": 2.7, "hole_masses_by_direction_mₑ": {"at 7° from [10−1]": 1.6, "along [101]": 3.5, "along b": 4.7}, "hole_density_of_states_mass_mₑ": 3.7, "effective_density_of_valence_states_at_300_K_per_cm3": 1.8e+20, "distance_to_the_next_valence_band_of_its_spin_eV": 0.0}, "structure": {"cell": {"a": 7.976, "b": 11.381, "c": 8.977, "beta": 108.84}, "sites": [["Na", "4e", 0, 0.3868, 0.25], ["Os", "4a", 0, 0, 0], ["Br", "4e", 0, 0.0977, 0.25], ["Br", "8f", 0.1289, 0.1879, 0.625], ["Br", "8f", 0.1977, 0.4216, 0.9564]], "relaxed_in": "r²SCAN+rVV10", "starting_structure": "a calculated one from the Alexandria database"}, "ground_state": {"method": "r²SCAN+rVV10", "program": "dft", "energy_above_hull_meV_per_atom": 60, "magnetic_order": "antiferromagnetic"}, "notes_on_the_results": {"notes": ["Two bands of one spin meet at the valence top, to within 5 meV.", "The gap of these bands, 0.35 eV, is well under HSE06's, 1.26, so their edges may be other states than the real ones, or have other shapes.", "The magnetic cell is twice as large as the crystal's primitive cell. That folds the bands, so the next band can be the same one, brought from another wavevector.", "The remaining notes are on the crystal's structure and ground state.", "The crystal's relaxation moved far from the starting structure.", "The crystal's strongest bonds, judged by their lengths, formed layers before its relaxation, and now form a three-dimensional network.", "By the formula's charges, its Os has four 5d electrons, and in an octahedron spin–orbit coupling usually leaves such an ion with no moment (J = 0). So the real crystal may well have no moments on Os, and no order of them. In our tests K₂OsBr₆ and Ba₂YIrO₆ kept their moments even with the coupling, though both are really non-magnetic (Warzanowski et al., doi:10.1103/PhysRevB.108.125120, 2023; and Hammerath et al., arXiv:1707.06027, 2017)."], "on_the_method": {"known_error": "We have no test on magnets or on bands as narrow as its electrons', whose masses depend strongly on the functional, and whose real carriers often hop as small polarons."}}, "run_times": {"this_property": ["r²SCAN+rVV10 single point with band energies, 5 runs (28 atoms, 120 k-points, spin-polarised): from 57 s (bands at 26 k-points) to 4.8 min (bands at 320 k-points) on 16 vCPUs (Intel Xeon), summing to 13 min.", "BoltzTraP2, band interpolation and Boltzmann transport (28 atoms, 16 bands, 421 irreducible k-points): 4 s on 4 vCPUs (Intel Xeon).", "Together these used 3.6 vCPU-hours."]}}